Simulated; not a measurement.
{"formula": "C12H14CdCl4N2", "space_group": "P2_1/c", "property": "electric field gradients and quadrupole couplings", "method": {"name": "r²SCAN+rVV10", "program": "dft", "known_error": "In our tests on 74 crystals, 83 quadrupole couplings of various elements lay typically 10% from the measured ones, and within 25% four times in five, though small ones can be far off."}, "notes": ["The gradients are for atoms at rest. Vzz is the tensor's principal value of largest size. A coupling is the size of eQVzz/h, for the isotope's tabulated quadrupole moment Q (Stone, IAEA, INDC(NDS)-0833, 2021). A site's number counts its element's sites in the structure's order.", "Our tests had no ²H, and no ¹⁴N in a molecule. Where water or a CH₃, NH₃ or NH₄ group turns, a measured coupling is an average, and can be far smaller.", "The remaining notes are on the crystal's structure and ground state.", "The gap in r²SCAN+rVV10 is typically 20 to 30% too narrow, by our tests."], "values": {"sites": {"N": {"Vzz_1e21_V_per_m2": 2.47, "asymmetry": 0.05, "isotope": "14N", "quadrupole_coupling_size_MHz": 1.22, "highest_NQR_line_MHz": 0.932}, "H1": {"Vzz_1e21_V_per_m2": 2.69, "asymmetry": 0.05, "isotope": "2H", "quadrupole_coupling_size_MHz": 0.186, "highest_NQR_line_MHz": 0.142}, "H2": {"Vzz_1e21_V_per_m2": 2.59, "asymmetry": 0.02, "isotope": "2H", "quadrupole_coupling_size_MHz": 0.179, "highest_NQR_line_MHz": 0.135}, "H3": {"Vzz_1e21_V_per_m2": 2.54, "asymmetry": 0.04, "isotope": "2H", "quadrupole_coupling_size_MHz": 0.176, "highest_NQR_line_MHz": 0.134}, "H4": {"Vzz_1e21_V_per_m2": 2.88, "asymmetry": 0.09, "isotope": "2H", "quadrupole_coupling_size_MHz": 0.199, "highest_NQR_line_MHz": 0.154}, "H5": {"Vzz_1e21_V_per_m2": 2.84, "asymmetry": 0.08, "isotope": "2H", "quadrupole_coupling_size_MHz": 0.196, "highest_NQR_line_MHz": 0.151}, "H6": {"Vzz_1e21_V_per_m2": 2.9, "asymmetry": 0.08, "isotope": "2H", "quadrupole_coupling_size_MHz": 0.2, "highest_NQR_line_MHz": 0.154}, "H7": {"Vzz_1e21_V_per_m2": 2.9, "asymmetry": 0.08, "isotope": "2H", "quadrupole_coupling_size_MHz": 0.201, "highest_NQR_line_MHz": 0.154}, "Cd": {"Vzz_1e21_V_per_m2": -5.05, "asymmetry": 0.18}, "C1": {"Vzz_1e21_V_per_m2": -3.13, "asymmetry": 0.53}, "C2": {"Vzz_1e21_V_per_m2": 2.99, "asymmetry": 0.16}, "C3": {"Vzz_1e21_V_per_m2": 2.93, "asymmetry": 0.17}, "C4": {"Vzz_1e21_V_per_m2": 2.78, "asymmetry": 0.05}, "C5": {"Vzz_1e21_V_per_m2": 2.78, "asymmetry": 0.06}, "C6": {"Vzz_1e21_V_per_m2": 2.62, "asymmetry": 0.41}, "Cl1": {"Vzz_1e21_V_per_m2": 8.95, "asymmetry": 0.46, "Vzz_axis": "at 83° to the line to its nearest atom, an H", "isotope": "35Cl", "quadrupole_coupling_size_MHz": 17.7, "highest_NQR_line_MHz": 9.15}, "Cl2": {"Vzz_1e21_V_per_m2": 5.19, "asymmetry": 0.46, "Vzz_axis": "at 90° to the line to its nearest atom, an H", "isotope": "35Cl", "quadrupole_coupling_size_MHz": 10.3, "highest_NQR_line_MHz": 5.3}}}, "structure": {"cell": {"a": 14.741, "b": 7.178, "c": 7.238, "beta": 98.87}, "sites": [["N", "4e", 0.1739, 0.0249, 0.6067], ["H", "4e", 0.1302, 0.5639, 0.0223], ["H", "4e", 0.1533, 0.1611, 0.5726], ["H", "4e", 0.1651, 0.4915, 0.246], ["H", "4e", 0.2426, 0.6938, 0.8627], ["H", "4e", 0.315, 0.2047, 0.8007], ["H", "4e", 0.4012, 0.7035, 0.8057], ["H", "4e", 0.4743, 0.1978, 0.7472], ["Cd", "2a", 0, 0, 0], ["C", "4e", 0.2698, 0.0061, 0.5837], ["C", "4e", 0.2942, 0.61, 0.947], ["C", "4e", 0.3349, 0.1149, 0.6933], ["C", "4e", 0.3847, 0.6133, 0.9157], ["C", "4e", 0.4251, 0.1103, 0.661], ["C", "4e", 0.452, 0.501, 0.0193], ["Cl", "4e", 0.0245, 0.6923, 0.8159], ["Cl", "4e", 0.1749, 0.0457, 0.039]], "relaxed_in": "r²SCAN+rVV10", "starting_structure": "a measured one from the Crystallography Open Database"}, "ground_state": {"method": "r²SCAN+rVV10", "program": "dft", "energy_above_hull_meV_per_atom": 135, "magnetic_order": "none"}, "notes_on_the_results": {"notes": ["By Löwdin's projections, Cl1's p orbital along the axis of Vzz holds 1.84 electrons, and the two across it 1.94 each on average; Cl2's p orbital along the axis of Vzz holds 1.86 electrons, and the two across it 1.90 each on average. These counts move charge from anions to cations, so they compare only between sites with like neighbours, and to about 0.03 electron. In our tests an imbalance of under 0.2 electron followed the gradient poorly."]}, "run_times": {"this_property": ["r²SCAN+rVV10 single point with electric field gradients (66 atoms, 48 k-points): 19 s on 16 vCPUs (AMD EPYC).", "r²SCAN+rVV10 single point (66 atoms, 48 k-points): 34 s on 16 vCPUs (AMD EPYC).", "Together these used 14 vCPU-minutes."]}}